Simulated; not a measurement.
{"formula": "BaIF", "space_group": "P4/nmm", "property": "relaxed structure and formation energy", "method": {"name": "r²SCAN+rVV10", "program": "dft", "known_error": "On compounds with a large volume per atom in our tests, it missed measured formation enthalpies by 0.06 eV per atom and volumes by 1.7% on average. Its competing phases and elements may have used any of our builds. Put on one zero, their energies agreed within 0.13 meV per atom in nine of ten, but about one magnetic run in fifty ended in another state."}, "notes": ["A learned potential took the relaxation's first steps, and DFT finished it. No distortion of lower symmetry was looked for, except any that an order of spins or orbitals brings, so the crystal may be unstable against one.", "The values with spin–orbit coupling rest on a further run, with no atom moved. All the others leave it out.", "The hull is built from a list of measured and predicted phases of these elements, in the same method. Most of those were relaxed by a learned potential and then loosely by DFT, which in a few left the potential's cell as it was.", "The formation energy is relative to bcc Ba, solid I₂ and F₂ molecules.", "Our list of phases has no other structure of this formula, so none was compared.", "The gap of a halide in r²SCAN+rVV10 is typically 25 to 35% too narrow, by our tests.", "With spin–orbit coupling a gap in r²SCAN+rVV10 is usually too narrow, so it needn't be nearer the real one than the gap without."], "structure": {"origin_choice": 2, "cell": {"a": 4.656, "c": 7.885}, "sites": [["Ba", "2c", 0.25, 0.25, 0.1692], ["I", "2c", 0.25, 0.25, 0.6528], ["F", "2a", 0.75, 0.25, 0]], "relaxed_in": "r²SCAN+rVV10", "before_relaxation": {"source": "a measured one from the Crystallography Open Database", "space_group": "P4/nmm", "origin_choice": 2, "cell": {"a": 4.654, "c": 7.962}, "sites": [["Ba", "2c", 0.25, 0.25, 0.1704], ["I", "2c", 0.25, 0.25, 0.6522], ["F", "2a", 0.75, 0.25, 0]]}}, "values": {"formation_energy_eV_per_atom": -3.238, "energy_above_hull_meV_per_atom": 0, "cohesive_energy_eV_per_atom": 4.76, "band_gap_eV": 4.4, "gap_is_direct": true, "least_direct_gap_eV": 4.4, "density_g_per_cm3": 5.5, "volume_Å3_per_atom": 28.49, "magnetic_order": "none", "formation_energy_with_spin_orbit_eV_per_atom": -3.229, "band_gap_with_spin_orbit_eV": 4.06, "least_direct_gap_with_spin_orbit_eV": 4.06, "dimensions_of_bonding": 3, "is_polar": false, "nearest_neighbours_Å": {"Ba–F": 2.68, "Ba–I": 3.58}, "neighbours": {"Ba": "4 F at 2.68 Å and 5 I (4 at 3.58 and 1 at 3.81 Å) [1 more I at 4.07 Å]", "I": "5 Ba (4 at 3.58 and 1 at 3.81 Å)", "F": "4 Ba at 2.68 Å"}, "lowest_mixture_of_other_formulas": [{"formula": "Ba7I2F12", "space_group": "P-6", "share_of_atoms": 0.583, "formation_energy_eV_per_atom": -3.93, "structure_is_by_analogy": true}, {"formula": "BaI2", "space_group": "Pnma", "share_of_atoms": 0.417, "formation_energy_eV_per_atom": -2.096, "structure_is_from": "the Materials Project"}], "energy_above_that_mixture_meV_per_atom": -72}, "measured": ["Measured at an unlisted temperature: a = 4.654 Å and c = 7.962 Å (Liebich and Nicollin, Acta Crystallographica B, 1977; COD 9011175). The relaxed volume is 0.9% smaller. In the measured cell, the relaxed fractional coordinates put every atom within 0.01 Å of its measured place.", "The measured bulk modulus is 36 ± 5 GPa, at room temperature, by high-pressure X-ray diffraction, on a powder (Decremps et al., Physical Review B, 1999).", "The measured elastic constants are C₁₁ = 55.8 GPa, C₃₃ = 31.9 GPa, C₄₄ = 19.2 GPa and C₆₆ = 24.3 GPa (quoted by Yedukondalu et al., Physical Review B, 2011).", "Measured on BaFI (P4/nmm): density 5.45 g/cm³ (Eu-doped).", "Measured: volume 28.74 Å³/atom (diffraction)."], "notes_on_the_results": {"notes": ["Through its 5 I and 4 F, Ba shares faces with 4 Ba, edges with 8 Ba, and corners with 4 Ba.", "The relaxed crystal is itself among the listed phases, one from the Materials Project, and the Materials Project or the COD lists a sample in its space group.", "No moments survive from a start with parallel spins.", "The band gap is direct, at Γ."]}, "run_times": {"relaxation_and_ground_state": ["r²SCAN+rVV10 single point, 3 runs (6 atoms): from 4 s (36 k-points) to 8 s (75 k-points, spin-polarised) on 4 vCPUs, summing to 19 s.", "r²SCAN+rVV10 relaxation (6 atoms, 75 k-points, 5 steps): 8 s on 4 vCPUs (Intel Xeon).", "r²SCAN+rVV10 single point with band energies, 2 runs (6 atoms, 75 k-points): 5 s (bands at 3 k-points) and 10 s (bands at 58 k-points) on 4 vCPUs (AMD EPYC).", "r²SCAN+rVV10+SOC single point with band energies (6 atoms, 36 k-points, bands at 10 k-points): 6 s on 4 vCPUs (AMD EPYC).", "r²SCAN+rVV10+SOC single point with band energies (6 atoms, 36 k-points, with a search for the band edges over many further k-points): 4 s on 16 vCPUs (AMD EPYC).", "Together these used 4.3 vCPU-minutes."]}}